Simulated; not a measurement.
{"series": "Loss of X from Al(OiPr)X2 as a radical, in the gas", "what_changes": "the ligand X", "about": "These values are gathered from the members' own records, and the series may have further members that aren't given here. A pair of members is compared in the methods that have both. The methods disagree on it if two put it in opposite orders, each by more than any stated margin, and it's otherwise too close to tell if one is within that margin. Signs are counted likewise. A percentage is null where the mean size is within the margin. Agreement between methods doesn't show that they're right.", "quantities": [{"quantity": "the reaction's enthalpy at 298 K, in kJ/mol", "methods_and_checks": ["Single points, in Gaussian bases, on PBE0-D3(BJ) structures, with shared vibrational and spin–orbit terms. CCSD(T) is in a triple-zeta basis, with MP2's correction to quadruple zeta. A member may never have been made. The check that follows covers only the members that are marked as within it. On 36 measured main-group bond enthalpies (nearly all to H, halogens or alkyls, and none of them to Ga or In), ωB97M-V is off by a mean of 10 kJ/mol (3.1%), and passes the marks that were set beforehand."], "members": [{"member": "AlH2(OiPr) (X = H)", "ωB97M-V": 360.2, "PBE0-D3(BJ)": 332.5, "r²SCAN-D4": 335.9, "ωB97M(2)": 355.5, "CCSD(T)": 355.5}, {"member": "AlMe2(OiPr) (X = Me)", "ωB97M-V": 356.8, "PBE0-D3(BJ)": 331.9, "r²SCAN-D4": 319.2, "ωB97M(2)": 350.9, "CCSD(T)": 344.8}, {"member": "AlCl2(OiPr) (X = Cl)", "ωB97M-V": 498.4, "PBE0-D3(BJ)": 476.2, "r²SCAN-D4": 481.1, "ωB97M(2)": 486.1, "CCSD(T)": 486.5}, {"member": "Al(NMe2)2(OiPr) (X = NMe2, dimethylamido)", "ωB97M-V": 390.7, "PBE0-D3(BJ)": 358.9, "r²SCAN-D4": 348.0, "ωB97M(2)": 383.0, "CCSD(T)": 384.5}], "agreement": {"margin": 4.0, "all methods": {"on_each_member's_sign": {"agree": 4, "disagree": 0}, "on_each_pair's_order": {"agree": 5, "disagree": 0, "too_close_to_tell": 1}}, "PBE0-D3(BJ) against ωB97M-V": {"on_each_member's_sign": {"agree": 4, "disagree": 0}, "on_each_pair's_order": {"agree": 5, "disagree": 0, "too_close_to_tell": 1}, "mean_difference": -26.7, "mean_absolute_difference_as_percent_of_the_mean_size": 6.6, "mean_absolute_difference_in_changes_between_members_as_percent_of_their_mean_size": 6.9}, "r²SCAN-D4 against ωB97M-V": {"on_each_member's_sign": {"agree": 4, "disagree": 0}, "on_each_pair's_order": {"agree": 5, "disagree": 0, "too_close_to_tell": 1}, "mean_difference": -30.5, "mean_absolute_difference_as_percent_of_the_mean_size": 7.6, "mean_absolute_difference_in_changes_between_members_as_percent_of_their_mean_size": 19.7}, "ωB97M(2) against ωB97M-V": {"on_each_member's_sign": {"agree": 4, "disagree": 0}, "on_each_pair's_order": {"agree": 5, "disagree": 0, "too_close_to_tell": 1}, "mean_difference": -7.65, "mean_absolute_difference_as_percent_of_the_mean_size": 1.9, "mean_absolute_difference_in_changes_between_members_as_percent_of_their_mean_size": 5.4}, "CCSD(T) against ωB97M-V": {"on_each_member's_sign": {"agree": 4, "disagree": 0}, "on_each_pair's_order": {"agree": 5, "disagree": 0, "too_close_to_tell": 1}, "mean_difference": -8.7, "mean_absolute_difference_as_percent_of_the_mean_size": 2.2, "mean_absolute_difference_in_changes_between_members_as_percent_of_their_mean_size": 6.1}}}, {"quantity": "the length of the bond that breaks, in Å", "methods_and_checks": ["Relaxed in PBE0-D3(BJ), in the DFT code. On 33 measured gas-phase bond lengths, PBE0-D3(BJ) is off by a mean of 0.009 Å (0.5%), and passes the marks that were set beforehand."], "members": [{"member": "AlH2(OiPr) (X = H)", "PBE0-D3(BJ)": 1.584}, {"member": "AlMe2(OiPr) (X = Me)", "PBE0-D3(BJ)": 1.952}, {"member": "AlCl2(OiPr) (X = Cl)", "PBE0-D3(BJ)": 2.083}, {"member": "Al(NMe2)2(OiPr) (X = NMe2, dimethylamido)", "PBE0-D3(BJ)": 1.775}]}]}